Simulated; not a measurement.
{"step": "CH3CH2C(O)CHCCHC* + O* → CH3CHC(O)CHCCHC* + OH*", "face": "Ru(0001)", "about": "Part of a network of reactions for the thermal atomic layer deposition of Ru on itself. The slab was cut from the crystal at rev-vdW-DF2's lattice (a = 2.711, c = 4.276 Å), and is 6.4 Å thick, with its lowest 50% of atoms held. In rev-vdW-DF2's tests of this slab with Cl, CO and an adatom, a finer k-mesh than the energies' moved an energy of adsorption by up to 0.01 eV (0.5%), a wider cell (where the site was the same) by 0.01 eV (0.6%), and more held layers by 0.07 eV (3.3%), where the percentages are of those energies' mean size.", "method": "Plane-wave PAW DFT in our DFT code. rev-vdW-DF2 made the structures and vibrations, from starts that learned potentials proposed, and r²SCAN+rVV10, optB88-vdW and RPBE are single points on those structures. optB88-vdW is close kin to rev-vdW-DF2, so their agreement shows little, and RPBE has no dispersion, so it binds large fragments too weakly. A star marks what is adsorbed. Each fragment is alone in its cell on a clean face, where a film that grows is crowded and rough. Energies are electronic, with no zero-point energy unless they say so. The slab is Ru64, with its lowest 32 atoms held, in a cell of 1.02 nm² by 25 Å, with a dipole correction. Its k-mesh is 2×2 shifted for structures and 3×3 shifted for energies, which are extrapolated from a Gaussian smearing of 0.2 eV. Each energy had a search for lower electronic states. rev-vdW-DF2's also tested for a magnet, and the other methods have spin only where it found one. Wavenumbers are with the slab held still, so by the reduced mass the stretch of a bond to one of its atoms is too low, by up to about half where that atom is much the lighter. Reactants and products are each at their lowest found, and apart, from runs that aren't among those timed here. Atoms count as bonded within 1.22 times the sum of their covalent radii plus 0.1 Å, and hollows of different stacking aren't told apart.", "search": "The learned potential PET-MAD began 18 scans and 40 guesses with the bonds half made, and refined the lowest, which it also tried at 24 other places. Another learned potential climbed from 32 copies of the lowest tops. DFT tried 2 of the lowest paths, and a lower one may exist. Moves between sites and conformers are taken to be faster than the step. One calculator jumped between all these structures, which is the likely cause of any warning on its trajectory's energy.", "known_errors": ["Against 15 barriers of small molecules on Ru, Rh, Ir and NiAl, derived from measurements (three are those of functionals that match molecular beams, one of them RPBE), the mean absolute error was 0.41 eV (46% of the mean size) in rev-vdW-DF2, 0.50 (55%) in r²SCAN+rVV10, 0.35 (39%) in optB88-vdW and 0.16 (18%) in RPBE. On average rev-vdW-DF2 put the 7 from the gas 0.56 eV (77%) too low, the 5 splittings on the surface 0.29 eV (31%) too low and the 3 recombinations 0.28 eV (22%) too high. In rev-vdW-DF2, 29 differences between them of over 0.2 eV (0.87 on average) were 58% off, and 86% had the right sign. So rev-vdW-DF2 missed our pass mark (0.2 eV and 25%, with differences under 50% off and 85% right in sign). RPBE met it. Trends between faces are barely tested. No measured case had a halogen, a precursor or a large ligand, or was on Mo or a silicide.", "A random 162 steps were searched again on PET-MAD alone, about three times as hard and from another seed. In rev-vdW-DF2 its top was over 0.1 eV lower (about 14% of a typical barrier) in 24, and that much higher in 11. Only 10 of the lower ones were converged saddles that lead to the products, and those were at most 0.5 eV lower.", "As a test of the program alone, VASP made r²SCAN+rVV10 single points on the same structures for 1099 steps of smaller fragments without spin. Its barriers differed from our DFT code's by a mean 0.004 eV (0.6% of their mean size), and by at most 0.03."], "outcome": "The top is a saddle that was converged on DFT's forces, with a negative curvature along its mode. DFT relaxations from its two sides gave the structures before and after it. Those could stop at 0.05 eV/Å, so either may be a shelf and no true minimum.", "top_above_the_reactants_eV": {"rev-vdW-DF2": 1.25, "r²SCAN+rVV10": 1.41, "optB88-vdW": 1.25, "RPBE": 1.17, "range": "0.24 eV, 19% of their mean size (0.16 eV without RPBE)"}, "reaction_energy_eV": {"rev-vdW-DF2": 0.46, "r²SCAN+rVV10": 0.48, "optB88-vdW": 0.54, "RPBE": 0.69, "range": "0.23 eV, 42% of their mean size (0.08 eV without RPBE)", "signs": "agree"}, "rates": {"about": "By transition-state theory, at kT/h over the highest in free energy of the top and the two sides, with no tunnelling, diffusion or count of equivalent paths. Where two fragments meet, a constant is per site, and is to be multiplied by both coverages. The adsorbate's atoms vibrate harmonically on a rigid slab, with imaginary modes and those under 50 cm⁻¹ raised to that, which understates the entropy of what is loosely bound.", "°C": [200, 300, 400], "forward": {"rev-vdW-DF2_zero_point_change_to_the_top_eV": -0.12, "rev-vdW-DF2_prefactor_over_the_top_at_300_°C_per_s": "6.3e+12", "log10_rate_constant_per_s": {"rev-vdW-DF2": [0.8, 2.9, 4.4], "r²SCAN+rVV10": [-0.9, 1.5, 3.3], "optB88-vdW": [0.7, 2.9, 4.4], "RPBE": [1.6, 3.6, 5.0], "range": [2.5, 2.1, 1.7], "range_without_RPBE": [1.7, 1.4, 1.1]}}, "backward": {"rev-vdW-DF2_zero_point_change_to_the_top_eV": -0.07, "rev-vdW-DF2_prefactor_over_the_top_at_300_°C_per_s": "1.3e+13", "log10_rate_constant_per_s": {"rev-vdW-DF2": [5.5, 6.8, 7.8], "r²SCAN+rVV10": [4.1, 5.7, 6.8], "optB88-vdW": [6.3, 7.5, 8.3], "RPBE": [8.8, 9.6, 10.1], "range": [4.7, 3.9, 3.3], "range_without_RPBE": [2.2, 1.8, 1.5]}}}, "in_rev-vdW-DF2": {"apart": {"CH3CH2C(O)CHCCHC*": "C to 3 Ru; C to 1 Ru (×2); C to 2 Ru; O to 1 Ru", "O*": "O to 3 Ru", "CH3CHC(O)CHCCHC*": "C to 3 Ru (×2); C to 1 Ru (×4); O to 1 Ru", "OH*": "O to 3 Ru"}, "along_the_path": {"before": {"eV_against_the_top_on_the_structures_mesh": -1.11, "parting_C9–H11_Å": 1.11, "forming_H11–O16_Å": 2.56, "bonded": "C to 3 Ru (×2); C to 1 Ru (×2); O to 1 Ru; O to 3 Ru"}, "top": {"eV_against_the_top_on_the_structures_mesh": 0.0, "parting_C9–H11_Å": 1.61, "forming_H11–O16_Å": 1.09, "bonded": "C to 3 Ru (×2); C to 1 Ru (×2); O to 1 Ru; O to 3 Ru"}, "after": {"eV_against_the_top_on_the_structures_mesh": -0.01, "parting_C9–H11_Å": 1.86, "forming_H11–O16_Å": 1.02, "bonded": "C to 3 Ru (×2); C to 1 Ru (×2); O to 1 Ru; O to 3 Ru"}}, "at_the_top": {"bonds_to_the_slab_Å": {"C1–Ru(s)": [2.0, 2.03, 2.08], "C2–Ru(s)": [2.18], "C4–Ru(s)": [2.09, 2.32, 2.49], "C5–Ru(s)": [2.21], "O8–Ru(s)": [2.04], "O16–Ru(s)": [2.11, 2.11, 2.25]}, "own_bonds_Å": {"C1–C2": 1.44, "C2–C4": 1.46, "C4–C5": 1.46, "C5–C7": 1.47, "C7–O8": 1.32, "C7–C9": 1.41, "C9–C12": 1.5}, "bader_charge_e": -1.88, "bader_charges_e": {"C1": -0.5, "C2": -0.09, "C4": -0.26, "C5": -0.14, "C7": 0.66, "O8": -1.07, "C9": -0.13, "C12": 0.04, "O16": -1.01}, "work_function_eV": {"clean": 5.3, "with_it": 4.75}, "d_band_centre_of_the_bonded_atoms_when_clean_eV": -1.46, "largest_move_of_a_slab_atom_Å": 0.14, "wavenumbers_cm-1": "326i 83 110 124 150 191 237 254 280 314 331 381 409 445 458 471 478 520 588 628 657 684 811 843 863 886 978 998 1041 1052 1067 1120 1147 1158 1250 1282 1342 1359 1387 1419 1439 1621 2915 2962 2968 2991 3008 3040", "structure_Å": "C1 0.00 0.00 1.27; C2 1.15 -0.34 2.07; H3 1.08 -1.07 2.89; C4 2.46 0.17 1.67; C5 3.64 -0.54 2.17; H6 3.41 -1.45 2.75; C7 4.93 0.04 2.56; O8 5.36 1.18 2.06; C9 5.76 -0.68 3.44; H10 5.27 -1.44 4.06; H11 6.26 -1.78 2.37; C12 7.06 -0.11 3.92; H13 7.70 -0.89 4.37; H14 7.62 0.35 3.09; H15 6.91 0.68 4.68; O16 6.61 -2.35 1.50; Ru(s) -1.41 -0.87 0.09; Ru(s) 1.33 -0.94 -0.02; Ru(s) -0.06 1.59 0.06; Ru(s) 3.99 -0.90 0.01; Ru(s) 2.64 1.49 0.07; Ru(s) 5.35 1.46 0.04; Ru(s) 6.74 -0.91 -0.03; Ru(s) 8.09 -3.20 0.05; Ru(s) 5.37 -3.22 0.03"}}, "run_times": ["a search for a fragment's poses with the learned potential PET-MAD (79 atoms): 237 s on 16 vCPUs (AMD EPYC).", "a search for a step's saddles with the learned potential PET-MAD (80 atoms): 1,032 s on 16 vCPUs (AMD EPYC).", "rev-vdW-DF2 search for a saddle and its ends in our DFT code, with the learned potential PET-MAD choosing the steps (80 atoms): 789 s on 16 vCPUs (AMD EPYC).", "rev-vdW-DF2 relaxation of a slab in our DFT code (64 atoms): 29 s on 16 vCPUs (AMD EPYC).", "rev-vdW-DF2 single point on a slab in our DFT code, with a search for lower electronic states, 3 runs (64 to 80 atoms): 18 to 319 s each on 16 vCPUs (AMD EPYC).", "r²SCAN+rVV10 single point on a slab in our DFT code, with a search for lower electronic states, 2 runs (64 to 80 atoms): 115 to 157 s each on 16 vCPUs (AMD EPYC).", "optB88-vdW single point on a slab in our DFT code, with a search for lower electronic states, 2 runs (64 to 80 atoms): 35 to 55 s each on 16 vCPUs (AMD EPYC).", "RPBE single point on a slab in our DFT code, with a search for lower electronic states, 2 runs (64 to 80 atoms): 31 to 40 s each on 16 vCPUs (AMD EPYC).", "searches for saddles and their ends with a learned potential, and not DFT (80 atoms): 19 s on one shared H100.", "rev-vdW-DF2 force constants of an adsorbate by finite differences in our DFT code, 3 runs (80 atoms): 390 to 417 s each on 16 vCPUs (AMD EPYC)."]}